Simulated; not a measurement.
{"formula": "RbGdW2O8", "space_group": "C2/c", "property": "lattice thermal conductivity", "of": {"temperature_K": 600}, "method": {"name": "the phonons' Boltzmann equation with three-phonon, four-phonon and isotope scattering but none by spins, and wave-like tunnelling between branches, on forces from r²SCAN", "program": "The DFT code, phono3py 4.13 and FourPhonon 1.3, with our own scripts for the force constants", "known_error": "In our test of r²SCAN near 300 K on 44 crystals that are bonded in three dimensions, it lay typically 13% above single crystals' measured values and 50% above polycrystals', and one in ten was off by a factor of 2. None of those was a metal or a magnet, or held hydrogen."}, "notes": ["The conductivity is a mean over directions, for the perfect lattice as it is at 0 K, whether or not that survives to this temperature.", "The force constants were fitted to the forces in 70 randomly displaced supercells, with Born charges found by perturbation theory with PBEsol+U, on the crystal as relaxed in that, with a U of 6.2 eV on W.", "The forces are those of the antiferromagnetic state that was calculated, at 0 K. Heat that the spins carry is left out, and so is their scattering of phonons. That scattering would lower the lattice's part, above all where the spins are disordered. In our test at 300 K, MnF₂, MnO and MnTe, and NiO and Fe₂O₃ with a U, came out at 0.7 to 1.4 times their measured conductivities, but Cr₂O₃ at 3.4 times.", "The strongest bonds set the cubic forces' share, which says little of a loosely held atom.", "The carriers' medians are weighted by the heat that each mode carries, and that of the free path needn't be the product of the other two. These medians follow whichever modes still carry the heat, so more scattering can raise them.", "Branches are counted from the lowest at each wavevector.", "The phonons' mesh has 250 wavevectors, and a listed mode's share of the heat is that of all its equivalent wavevectors together. The modes nearest Γ also stand for the longer waves that the mesh misses, so their shares, and those of the lowest frequencies, depend on the mesh.", "Tunnelling between branches is in the conductivity, and is left out of the shares of the heat and of the medians.", "The heat capacity and the diffusivity too are the vibrations' alone.", "Wavevectors q are in the reciprocal axes of the conventional cell.", "The values leave out spin–orbit coupling.", "The remaining notes are on the crystal's structure and ground state.", "In a wide-gap oxide of Ti, V, Nb, Ta, Mo or W, the gap in r²SCAN is typically 0 to 15% below the measured edge of absorption, by our tests.", "r²SCAN can choose the wrong magnetic order, or give one to a crystal that really has none."], "caution": "The crystal's structure or ground state is in some doubt; see the notes after the results.", "values": {"conductivity_W_per_m_K": 1.7, "conductivity_by_axis_W_per_m_K": {"a": 1.6, "b": 1.4, "c": 2.0}, "principal_conductivities_W_per_m_K": [1.4, 1.5, 2.1], "isotopically_pure_conductivity_W_per_m_K": 1.7, "conductivity_in_100_nm_grains_W_per_m_K": 1.5, "conductivity_by_axis_within_one_100_nm_grain_W_per_m_K": {"a": 1.5, "b": 1.2, "c": 1.9}, "frequency_below_which_heat_is_carried_in_100_nm_grains_cm-1": {"50%": 60, "90%": 604}, "percent_of_heat_by_the_lowest_three_branches_in_100_nm_grains": 58, "lattice_thermal_diffusivity_mm2_per_s": 0.6, "isochoric_heat_capacity_MJ_per_m3_K": 2.79, "heat_carriers": {"median_free_path_nm": 6.9, "median_speed_km_per_s": 2.2, "median_lifetime_ps": 3.3, "percent_of_heat_capacity_that_carries_half_the_heat": 1.3}, "frequency_below_which_heat_is_carried_cm-1": {"50%": 56, "90%": 418}, "percent_of_heat_by_frequency_cm-1": {"0 to 100": 70, "100 to 200": 10, "200 to 300": 5, "300 to 400": 5, "400 to 500": 2, "500 to 600": 0, "600 to 700": 2, "700 to 800": 3, "over 800": 3}, "percent_of_heat_by_branch": {"1": 19, "2": 22, "3": 22, "4": 2, "5": 2, "6": 1, "7 to 72": 32}, "modes_that_carry_the_most_heat": [{"branch": 3, "at": "q = (0, 1/5, 0)", "equivalent_wavevectors": 2, "frequency_cm-1": 31, "speed_km_per_s": 4.7, "lifetime_ps": 18, "percent_of_heat": 4.5}, {"branch": 3, "at": "q = (1/5, 0, 0)", "equivalent_wavevectors": 2, "frequency_cm-1": 38, "speed_km_per_s": 4.5, "lifetime_ps": 8.3, "percent_of_heat": 2.8}, {"branch": 1, "at": "q = (1/5, 1/5, 0)", "equivalent_wavevectors": 4, "frequency_cm-1": 24, "speed_km_per_s": 2.2, "lifetime_ps": 20, "percent_of_heat": 2.6}, {"branch": 3, "at": "q = (1/5, 1/5, 0)", "equivalent_wavevectors": 4, "frequency_cm-1": 48, "speed_km_per_s": 4.4, "lifetime_ps": 4.1, "percent_of_heat": 2.1}, {"branch": 3, "at": "q = (1/5, 1/5, −1/5)", "equivalent_wavevectors": 4, "frequency_cm-1": 49, "speed_km_per_s": 4.0, "lifetime_ps": 4.3, "percent_of_heat": 1.9}, {"branch": 3, "at": "q = (0, 1/5, 1/5)", "equivalent_wavevectors": 4, "frequency_cm-1": 60, "speed_km_per_s": 4.0, "lifetime_ps": 4.4, "percent_of_heat": 1.7}, {"branch": 1, "at": "q = (1/5, 0, −1/5)", "equivalent_wavevectors": 2, "frequency_cm-1": 20, "speed_km_per_s": 2.5, "lifetime_ps": 13, "percent_of_heat": 1.5}, {"branch": 2, "at": "q = (0, 1/5, 0)", "equivalent_wavevectors": 2, "frequency_cm-1": 18, "speed_km_per_s": 2.7, "lifetime_ps": 17, "percent_of_heat": 1.4}], "heat_capacity_weighted_anharmonic_linewidth_percent_of_frequency": 3.7, "cubic_forces_at_classical_thermal_displacements_percent_of_harmonic": 21, "four_phonon_percent_of_heat_carrying_phonons_scattering": 14, "tunnelling_percent_of_conductivity": 27}, "structure": {"cell": {"a": 10.729, "b": 10.537, "c": 7.604, "beta": 130.53}, "sites": [["Rb", "4e", 0, 0.1977, 0.25], ["Gd", "4e", 0, 0.7726, 0.25], ["W", "8f", 0.1942, 0.499, 0.732], ["O", "8f", 0.0237, 0.3931, 0.9719], ["O", "8f", 0.1301, 0.0785, 0.6939], ["O", "8f", 0.1881, 0.4291, 0.4379], ["O", "8f", 0.2273, 0.1569, 0.1317]], "relaxed_in": "r²SCAN", "starting_structure": "a measured one from the Crystallography Open Database"}, "ground_state": {"method": "r²SCAN", "program": "dft", "energy_above_hull_meV_per_atom": 0, "magnetic_order": "antiferromagnetic", "kind_of_order_is_decided_in_this_method": false}, "notes_on_the_results": {"notes": ["The direction of the lowest principal value lies along b.", "The conductivity would be 13% higher without four-phonon scattering, and unchanged in the relaxation-time approximation.", "Our own correction for the longest sound waves, which phono3py's mesh samples poorly, gives 9% of the conductivity.", "The grains' walls are taken to scatter every phonon. The conductivity in grains includes 0.46 W/(m K) of tunnelling, which was calculated again with the walls' scattering added to the modes' widths. The values by axis within one grain include tunnelling.", "Tunnelling isn't calculated again for the mean values without four-phonon scattering and with one isotope of each element, but is held at 0.46 W/(m K).", "By the fitted force constants, the lowest optical mode at Γ is 70 cm⁻¹, with 38% of its kinetic energy on W, 30% on Gd and 25% on Rb; and the lowest mode of the waves that double the cell, at q = (1/2, 1/2, 0), is 46 cm⁻¹, with 50% of its kinetic energy on W, 19% on Rb, 16% on O and 15% on Gd. A mode can be low because its atoms are heavy, so these shares needn't show which atom is held most loosely.", "A separate calculation of its harmonic spectrum, by frozen waves, found no imaginary mode at its own wavevectors.", "The remaining notes are on the crystal's structure and ground state.", "Learned potentials relaxed some other structures of this formula and put them higher, and DFT didn't calculate them, so one may still be lower.", "The magnetic order is undecided, since the lowest states are too close to rank with confidence."]}, "run_times": {"this_property": ["Drawing of randomly displaced supercells: 3 s on 4 vCPUs (AMD EPYC).", "r²SCAN single point, 74 runs (spin-polarised): from 18 s (72 atoms, 4 k-points) to 92 s (120 atoms, 6 k-points) on 16 vCPUs (AMD EPYC), summing to 43 min.", "PBEsol+U single point (24 atoms, 3×3×3 k-mesh, spin-polarised): 25 s on 4 vCPUs (AMD EPYC).", "PBEsol+U single point (24 atoms, 5×5×5 k-mesh, spin-polarised): 28 s on 16 vCPUs (AMD EPYC).", "PBEsol+U relaxation (24 atoms, 3×3×3 k-mesh, spin-polarised, 7 steps): 22 s on 16 vCPUs (AMD EPYC).", "PBEsol+U single point with band energies, 3 runs (24 atoms, 5×5×5 k-mesh, spin-polarised): from 35 s (bands at 15 k-points) to 44 s (bands at 75 k-points) on 16 vCPUs (AMD EPYC), summing to 1.9 min.", "PBEsol+U DFPT permittivity and Born charges with their ground state (24 atoms, 3×3×3 k-mesh, further k-points of its own for the field's response, spin-polarised): 57 s on 16 vCPUs (AMD EPYC).", "phono3py and FourPhonon, phonon Boltzmann transport with three-phonon scattering and randomly sampled four-phonon processes, after a fit of force constants to given forces (24 atoms, 250 three-phonon q-points): 6.5 min on 16 vCPUs (AMD EPYC).", "Together these used 14 vCPU-hours."]}}